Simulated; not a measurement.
{"formula": "LiGaUCl6", "space_group": "P-31c", "property": "refractive index and optical absorption", "method": {"name": "r²SCAN+U by independent particles, moved to HSE06's gap, without excitons, local fields, phonons or spin–orbit coupling", "program": "dft", "known_error": "We have no test on magnets, and in our tests on 54 other crystals with direct gaps over 1.2 eV, it missed the refractive index measured below the gap by 3% on average."}, "notes": ["In a magnet one shift for all transitions is crude, and those within an ion's own shell, which colour many such crystals, are missing. With uranium, spin–orbit coupling could lower the edge by anything from almost nothing to about 1.2 eV, and no value from this spectrum is corrected for that. If p, d or f levels of uranium form a band edge, spin–orbit coupling mixes them, which can brighten a weak or forbidden transition, though not one that parity forbids. r²SCAN+U misplaces the f levels of uranium, so the transitions from or to them are unreliable.", "Spin–orbit coupling, which is left out, splits a partly filled f shell, and may change the gap and this spectrum markedly.", "The onsets share the error of HSE06's gap. We have no test on such magnets, and in our tests on four magnetic dioxides of actinides HSE06 missed the measured gap by 0.3 eV on average.", "The remaining notes are on the crystal's structure and ground state.", "The ground state's moments on uranium are the spins alone, without the orbital moments that spin–orbit coupling brings. The real moments on uranium, and their order, may be quite different, or they may vanish.", "In our tests on UO₂, CeO₂ and CeF₃, the gap in r²SCAN+U was about 1 to 3 eV too narrow (against the measured gaps in Chen and Kaltsoyannis, J. Phys. Chem. C 126, 11426, 2022; Lukens et al., Chemical Science, 2023; and Itoh et al., Journal of Luminescence, 2009).", "With spin–orbit coupling a gap in r²SCAN+U is usually too narrow, so it needn't be nearer the real one than the gap without.", "r²SCAN+U can choose the wrong magnetic order, or give one to a crystal that really has none."], "caution": "The crystal's structure or ground state is in some doubt; see the notes after the results.", "structure": {"cell": {"a": 6.716, "c": 13.089}, "sites": [["Li", "2c", "1/3", "2/3", 0.25], ["Ga", "2b", 0, 0, 0], ["U", "2d", "2/3", "1/3", 0.25], ["Cl", "12i", 0.0045, 0.3646, 0.1354]], "relaxed_in": "r²SCAN+U (U = 1 eV on uranium)", "starting_structure": "a calculated one from the Alexandria database"}, "values": {"refractive_index_at_long_wavelengths": 1.82, "electronic_permittivity": 3.32, "refractive_index_at_589_nm": 1.87, "birefringence_at_long_wavelengths": 0.005, "birefringence_at_589_nm": 0.005, "abbe_number": 21, "onset_of_direct_absorption_at_1_per_μm_eV": 3.0, "onset_above_band_gap_eV": 0.15, "onset_of_direct_absorption_at_10_per_μm_eV": 4.83, "direct_absorption_at_589_nm_per_μm": 0, "efficiency_of_an_ideal_solar_cell_0.5_μm_thick_by_direct_absorption_percent": 3.2}, "ground_state": {"method": "r²SCAN+U", "program": "dft", "energy_above_hull_meV_per_atom": 115, "magnetic_order": "ferromagnetic", "kind_of_order_is_decided_in_this_method": false}, "notes_on_the_results": {"notes": ["Every transition is moved up by 1.28 eV, which makes the least direct gap 2.95 eV, as in HSE06. The band gap in HSE06 is 2.85 eV, and without phonons nothing is absorbed between the two.", "The transition across r²SCAN+U's least direct gap, at Γ, is weak: its Kane energy 2|p|²/m is 0.05 eV, as a mean over polarisations (0.08 across c and 0.00 along c). That is summed over the 4 transitions within about 0.03 eV of the lowest. The first transition at that point whose mean Kane energy is 1 eV or more lies 2.39 eV higher.", "The polarisations' onsets lie close together: their spread, from where one reaches 1 per μm to where all do, is 0.04 eV.", "Up to 10 eV, the mean ε₂, smoothed by 0.1 eV, has 5 peaks, of which the lowest in energy and the most prominent are 0.30 at 3.1 eV, 0.56 at 3.8 eV, 3.6 at 6.2 eV and 4.3 at 7.9 eV.", "Sunlight (AM1.5G) offers 2.7 mA/cm² above the band gap of 2.85 eV, of which a film 500 nm thick on a mirror, with no reflection at its front, absorbs 1.4 by direct transitions. With only the radiative loss of a perfect absorber with that gap, a film's efficiency would be 3.2%.", "The remaining notes are on the crystal's structure and ground state.", "The magnetic order is undecided, since the lowest states are too close to rank with confidence.", "The gap depends on the order: in r²SCAN+U and on the same k-points, another state, with opposed spins and no net moment, has a gap that is 0.12 eV wider."]}, "run_times": {"this_property": ["HSE06 single point with band energies (18 atoms, 18 k-points, bands at 3 k-points, spin-polarised): 9.3 min on 16 vCPUs (Intel Xeon).", "HSE06 single point with band energies (18 atoms, 18 k-points, bands at 3 k-points, spin-polarised): 2.9 min on 32 vCPUs (Intel Xeon).", "PBEsol+U single point, 2 runs (18 atoms, 12 k-points, spin-polarised): 17 to 20 s each on 4 vCPUs (Intel Xeon).", "PBEsol+U search for the lowest filling of the orbitals (18 atoms, 12 k-points, spin-polarised, light settings): 65 s on 4 vCPUs (Intel Xeon).", "r²SCAN+U single point with independent-particle optics, 2 runs (18 atoms, 75 k-points, spin-polarised): 23 s (1 k-point for the optics, 58 empty bands) and 5.7 min (115 empty bands, k·p interpolation between the k-points) on 16 vCPUs.", "Together these used 5.8 vCPU-hours."]}}